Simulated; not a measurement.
{"material": "amorphous SiO₂/largely crystalline HfO₂ with an oxide layer of 50% Ca and 50% Mg, at 10.9×10¹⁴ cations/cm²", "family": "thinner and thicker dipole layers between amorphous silica and largely crystalline hafnia", "design": {"dopant": "Ca", "codopant": "Mg", "share": 50, "cations": 12}, "added_cations_1e14_per_cm2": {"Ca": 5.44, "Mg": 5.44}, "method": "Learned potentials made this structure. NEP89 quenched the two films, and PET-MAD relaxed them, and then, with every mass set to 25 u, melted the middle of the stack at 5000 K, held it at 3200 K for 4.5 ps, cooled it to 1400 K in 9 ps and then to 100 K, and relaxed it. r²SCAN at 500 eV (PAW, Γ point, dipole correction) then relaxed it for up to 12 steps, towards 0.12 eV/Å. Atoms tagged 0 stayed where the potentials put them, and those tagged 2 moved as one body. The undoped stacks' and crystalline oxides' values were calculated beforehand in the DFT code, with the same PAW files. A threshold shift is the vacuum step of a blank, which is the same stack with a layer of HfO₂, less this stack's. The blank's layer has as many cations as this one. What HSE06 adds to the blank is taken from a blank with eight. No cell was tested for whether bonds still join the silica to the hafnia.", "check_against_measurements": "At this dose the method failed its check. With La, Al and Y, mean shifts from the blank were 0.37 V off, where predicting no shift gives 0.29, though the three came out in the measured order. From the stack with no layer, which wasn't the check's zero, they were 0.20 V off. The measured values were interpolated or scaled from other doses, and the other elements and quantities are unchecked at this one. No measured shift was compared for Ca. Measured with Mg alone, in other stacks: −0.2 V (Ritzenthaler et al., ICICDT 2015) and −0.5 V (Sato et al., VLSI Symposium 2008), both at unknown doses.", "limits": "There is no silicon channel, gate metal or fixed charge, and the layer was put at the interface by hand. The potentials have no explicit long-range electrostatics. PET-MAD's energies favour large dipoles more than r²SCAN's do, so it probably exaggerates differences between layers. The slab's free faces can set its gap. The melt's height is fixed by an assumed volume for each oxide, which the added thickness mostly repeats.", "note": "This is one small glass. Its step scatters from glass to glass by 0.6 to 1.2 V, depending on the layer, so only the mean of many is a prediction. A state's shares are as the DFT code divides it among the atoms, and another division would give other shares.", "zero_of_the_shifts": "The blank only adds HfO₂ to HfO₂, which should shift nothing, yet its vacuum step lies 0.41 ± 0.05 V from that of the stack with no layer, for an unknown cause. So the zero of these shifts is unsure by about that much, and those from the blank were mostly more negative than the measured ones.", "threshold_shift_of_all_cells_V": {"mean": -1.0, "standard_error": 0.08, "cells": 127, "mean_from_the_stack_with_no_layer": -0.579}, "r2SCAN": {"vacuum_step_hafnia_less_silica_eV": -1.01, "slab_gap_eV": 4.153, "highest_filled_state_shares": {"O": 0.93, "Si": 0.0, "Hf": 0.04, "Ca": 0.01, "Mg": 0.02}, "lowest_empty_state_shares": {"O": 0.6, "Si": 0.07, "Hf": 0.14, "Ca": 0.13, "Mg": 0.07}, "threshold_shift_V": -0.88, "largest_force_left_eV_per_angstrom": 0.473, "dopants": {"Ca": {"effective_coordination_number": 4.52, "oxygen_bond_angstrom": 2.302, "share_of_its_oxygens_on_Si": 0.43, "share_of_its_oxygens_on_Hf": 0.57}, "Mg": {"effective_coordination_number": 4.49, "oxygen_bond_angstrom": 2.06, "share_of_its_oxygens_on_Si": 0.22, "share_of_its_oxygens_on_Hf": 0.78}}, "Si_O_Si_bridges": 44, "oxygens_on_one_Si": 8, "O_O_bonds": 0}, "structure_from_the_learned_potentials": {"cell_angstrom": [10.5, 10.5, 29.0], "elements": "O Si O O O O O O Si Si O O O Si O O O Si O O Si O O O Si Si O Si Si Si Si O O O O O O Si Si O Si O Si O O O O O Si Si O O O Si O O O Si O O Si O Si O O Si Si O O O O O Hf O O O Hf O O O O O O O O O Hf O Hf O O O O O O O Hf O O O O O Hf O Hf O O O Hf O Hf Hf Hf O O O Hf O Hf Hf O O O Hf Hf O Hf O Hf O O Hf O O O Hf O Hf Hf Hf O Hf O O Ca O O O Mg Mg O Mg O Mg Ca O O Mg O O O Ca Ca Mg O Ca Ca O", "tags": "110000110001111101010001101100011000100010010101110001001001010101101000212111222211222212122122111221111212222212121111211221222122111112122111111111111111111111111111", "positions_angstrom": [[1.067, 4.859, 11.672], [0.786, 1.135, 9.278], [7.84, 9.416, 5.642], [8.157, 5.403, 7.431], [1.144, 0.239, 5.889], [3.814, 4.537, 5.629], [6.408, 8.94, 10.427], [6.593, 0.9, 9.718], [5.002, 1.686, 6.164], [2.759, 5.348, 6.592], [5.724, 2.92, 5.419], [3.126, 0.824, 11.762], [4.214, 10.048, 9.671], [2.961, 10.137, 10.716], [9.076, 4.062, 12.497], [5.96, 4.623, 12.18], [7.448, 3.324, 8.94], [9.875, 4.956, 11.438], [1.737, 1.59, 8.011], [2.752, 8.747, 11.577], [8.158, 5.497, 5.804], [0.932, 2.723, 5.691], [3.029, 6.828, 6.01], [9.376, 4.835, 9.865], [9.542, 8.103, 11.624], [9.995, 9.21, 8.694], [9.656, 8.518, 10.093], [2.094, 5.55, 12.786], [6.322, 9.556, 6.208], [4.019, 7.942, 6.626], [8.679, 4.283, 8.482], [5.22, 5.816, 10.001], [9.654, 6.528, 11.829], [1.177, 5.092, 6.491], [6.14, 9.698, 7.826], [0.122, 8.522, 5.646], [5.502, 4.53, 15.151], [4.744, 5.787, 8.488], [5.435, 4.437, 5.873], [9.903, 0.354, 8.744], [5.086, 5.878, 11.613], [5.652, 0.36, 5.548], [0.051, 3.935, 6.269], [6.292, 2.026, 12.419], [9.838, 3.474, 7.663], [5.16, 3.017, 10.172], [8.956, 8.503, 7.682], [1.58, 10.374, 9.952], [1.723, 8.65, 12.84], [6.17, 2.336, 9.088], [4.578, 7.365, 8.063], [5.369, 8.294, 5.794], [9.338, 4.465, 5.315], [6.502, 8.609, 11.999], [8.583, 6.984, 5.404], [2.973, 9.179, 6.536], [0.677, 2.26, 10.398], [1.333, 9.26, 6.493], [5.412, 1.902, 7.71], [3.855, 3.099, 12.497], [9.041, 8.372, 6.06], [5.873, 7.128, 12.227], [1.845, 1.586, 6.391], [8.125, 8.514, 12.321], [5.596, 4.886, 7.435], [5.308, 3.131, 11.826], [5.812, 10.012, 9.373], [3.397, 1.702, 5.982], [0.167, 8.919, 12.443], [3.217, 5.222, 8.175], [0.969, 8.95, 8.049], [6.674, 5.241, 5.174], [6.478, 7.773, 23.399], [1.26, 9.51, 19.906], [10.434, 6.035, 23.773], [4.673, 3.701, 17.881], [8.009, 9.249, 18.312], [1.906, 4.086, 18.7], [2.376, 9.531, 23.82], [5.181, 9.522, 23.769], [2.694, 4.276, 21.996], [10.475, 4.287, 21.809], [2.675, 2.773, 16.243], [4.374, 0.763, 18.232], [2.377, 6.025, 23.814], [7.95, 0.777, 22.008], [6.476, 0.774, 23.396], [7.622, 9.527, 23.826], [0.173, 4.535, 19.696], [10.481, 0.778, 21.812], [7.812, 3.01, 15.189], [10.426, 2.538, 23.763], [2.7, 0.776, 22.005], [1.411, 6.19, 19.93], [5.231, 7.768, 21.811], [7.953, 7.781, 22.015], [2.87, 6.162, 18.473], [9.73, 2.581, 19.908], [1.667, 0.962, 18.396], [5.224, 4.273, 21.803], [2.37, 2.53, 23.815], [6.989, 9.599, 16.641], [5.57, 1.037, 19.839], [9.246, 9.476, 20.133], [3.097, 2.527, 18.197], [10.483, 7.792, 21.82], [3.971, 2.448, 20.18], [7.947, 4.282, 22.003], [3.815, 6.025, 22.286], [7.618, 2.527, 23.814], [9.065, 6.031, 22.299], [1.227, 4.279, 23.393], [6.054, 3.107, 16.431], [5.23, 0.769, 21.808], [6.99, 7.358, 18.611], [5.18, 6.018, 23.765], [5.398, 7.874, 19.706], [10.449, 2.107, 15.927], [0.157, 7.787, 19.625], [8.23, 6.03, 17.544], [5.175, 2.526, 23.762], [4.051, 9.483, 20.193], [4.146, 7.858, 18.177], [1.232, 7.781, 23.403], [1.227, 0.78, 23.397], [7.076, 4.521, 18.076], [3.816, 9.526, 22.291], [7.622, 6.024, 23.824], [9.06, 2.531, 22.289], [1.669, 7.857, 18.043], [10.432, 9.539, 23.784], [3.811, 2.527, 22.285], [7.252, 1.789, 17.556], [9.423, 7.79, 17.968], [6.534, 9.727, 19.599], [0.014, 0.604, 19.575], [6.691, 2.574, 20.107], [6.472, 4.275, 23.391], [2.84, 9.605, 18.53], [9.069, 9.531, 22.303], [2.701, 7.778, 22.008], [8.691, 1.337, 16.109], [9.426, 0.251, 17.888], [9.35, 6.064, 20.152], [0.799, 4.132, 16.106], [9.823, 4.736, 17.857], [1.746, 7.074, 13.36], [8.686, 0.25, 14.507], [5.17, 10.457, 16.619], [5.435, 4.145, 19.746], [4.379, 5.997, 19.978], [8.052, 3.008, 18.85], [8.011, 6.26, 15.601], [3.574, 4.362, 15.317], [7.731, 8.758, 14.696], [2.068, 4.642, 14.093], [5.221, 1.54, 15.539], [7.303, 4.809, 14.326], [5.963, 9.502, 13.2], [2.104, 9.536, 14.111], [3.217, 9.779, 16.532], [2.483, 7.843, 15.703], [4.668, 0.841, 13.443], [2.253, 2.597, 11.49], [2.733, 5.738, 16.552], [1.731, 0.805, 15.624], [8.403, 1.969, 12.97], [3.538, 5.808, 12.052]]}, "structure_after_r2SCAN": {"cell_angstrom": [10.5, 10.5, 29.0], "elements": "O Si O O O O O O Si Si O O O Si O O O Si O O Si O O O Si Si O Si Si Si Si O O O O O O Si Si O Si O Si O O O O O Si Si O O O Si O O O Si O O Si O Si O O Si Si O O O O O Hf O O O Hf O O O O O O O O O Hf O Hf O O O O O O O Hf O O O O O Hf O Hf O O O Hf O Hf Hf Hf O O O Hf O Hf Hf O O O Hf Hf O Hf O Hf O O Hf O O O Hf O Hf Hf Hf O Hf O O Ca O O O Mg Mg O Mg O Mg Ca O O Mg O O O Ca Ca Mg O Ca Ca O", "tags": "110000110001111101010001101100011000100010010101110001001001010101101000212111222211222212122122111221111212222212121111211221222122111112122111111111111111111111111111", "positions_angstrom": [[1.285, 4.754, 11.228], [0.844, 1.098, 9.323], [7.84, 9.416, 5.642], [8.157, 5.403, 7.431], [1.144, 0.239, 5.889], [3.814, 4.537, 5.629], [6.564, 8.916, 10.451], [6.715, 0.858, 9.644], [5.002, 1.686, 6.164], [2.759, 5.348, 6.592], [5.724, 2.92, 5.419], [3.149, 0.694, 12.03], [4.337, 10.061, 9.87], [3.024, 10.099, 10.856], [9.401, 3.962, 12.363], [6.327, 4.633, 11.914], [7.448, 3.324, 8.94], [10.121, 4.828, 11.239], [1.737, 1.59, 8.011], [2.734, 8.629, 11.556], [8.158, 5.497, 5.804], [0.932, 2.723, 5.691], [3.029, 6.828, 6.01], [9.429, 4.828, 9.782], [9.629, 7.899, 11.538], [9.995, 9.21, 8.694], [9.728, 8.533, 10.104], [2.274, 5.259, 12.439], [6.322, 9.556, 6.208], [4.019, 7.942, 6.626], [8.679, 4.283, 8.482], [5.438, 5.863, 9.896], [9.917, 6.366, 11.68], [1.177, 5.092, 6.491], [6.14, 9.698, 7.826], [0.122, 8.522, 5.646], [6.337, 4.339, 14.633], [4.744, 5.787, 8.488], [5.435, 4.437, 5.873], [9.903, 0.354, 8.744], [5.3, 5.807, 11.489], [5.652, 0.36, 5.548], [0.051, 3.935, 6.269], [6.833, 2.011, 12.202], [9.838, 3.474, 7.663], [5.234, 2.928, 10.185], [8.956, 8.503, 7.682], [1.726, 10.376, 9.956], [1.773, 8.291, 12.825], [6.214, 2.286, 9.06], [4.578, 7.365, 8.063], [5.369, 8.294, 5.794], [9.338, 4.465, 5.315], [6.6, 8.518, 12.029], [8.583, 6.984, 5.404], [2.973, 9.179, 6.536], [0.689, 2.104, 10.581], [1.333, 9.26, 6.493], [5.412, 1.902, 7.71], [4.435, 2.945, 12.656], [9.041, 8.372, 6.06], [5.715, 7.162, 12.232], [1.845, 1.586, 6.391], [8.182, 8.095, 12.238], [5.596, 4.886, 7.435], [5.763, 3.089, 11.756], [5.899, 9.969, 9.411], [3.397, 1.702, 5.982], [0.191, 8.606, 12.533], [3.217, 5.222, 8.175], [0.969, 8.95, 8.049], [6.674, 5.241, 5.174], [7.65, 7.428, 22.75], [2.376, 9.155, 19.236], [11.607, 5.69, 23.124], [5.384, 3.808, 17.352], [9.123, 8.914, 17.833], [2.822, 3.508, 17.971], [3.549, 9.186, 23.171], [6.354, 9.178, 23.12], [3.867, 3.931, 21.347], [11.648, 3.942, 21.16], [3.564, 2.294, 15.54], [5.439, 0.357, 17.686], [3.549, 5.68, 23.165], [9.123, 0.432, 21.36], [7.649, 0.429, 22.747], [8.795, 9.182, 23.177], [1.275, 4.126, 19.088], [11.654, 0.433, 21.164], [8.668, 2.841, 14.878], [11.599, 2.193, 23.114], [3.873, 0.431, 21.356], [2.582, 5.733, 19.127], [6.404, 7.423, 21.162], [9.126, 7.436, 21.366], [4.077, 5.576, 17.701], [10.814, 2.202, 19.366], [2.739, 0.61, 17.753], [6.396, 3.928, 21.154], [3.543, 2.185, 23.166], [8.134, 9.453, 16.158], [6.815, 0.804, 19.155], [10.394, 9.128, 19.509], [4.212, 2.1, 17.451], [11.656, 7.447, 21.171], [5.169, 2.146, 19.476], [9.12, 3.937, 21.354], [4.987, 5.68, 21.637], [8.79, 2.182, 23.166], [10.238, 5.686, 21.65], [2.399, 3.934, 22.744], [6.987, 3.121, 16.022], [6.402, 0.424, 21.159], [8.094, 7.065, 18.045], [6.352, 5.674, 23.116], [6.43, 7.508, 19.062], [11.176, 1.743, 15.341], [1.364, 7.396, 18.942], [9.28, 5.713, 17.073], [6.348, 2.181, 23.113], [5.107, 9.013, 19.535], [5.258, 7.377, 17.435], [2.405, 7.436, 22.754], [2.4, 0.435, 22.748], [7.964, 4.275, 17.594], [4.989, 9.181, 21.642], [8.795, 5.679, 23.175], [10.233, 2.186, 21.64], [2.793, 7.497, 17.372], [11.605, 9.194, 23.135], [4.984, 2.182, 21.636], [8.076, 1.515, 17.223], [10.527, 7.437, 17.347], [7.621, 9.392, 19.051], [1.116, 0.269, 18.959], [7.862, 2.344, 19.64], [7.645, 3.93, 22.742], [3.952, 9.209, 17.882], [10.242, 9.186, 21.654], [3.874, 7.434, 21.359], [9.389, 1.033, 15.618], [10.459, -0.031, 17.307], [10.512, 5.736, 19.495], [1.662, 3.657, 15.686], [10.655, 4.181, 17.372], [1.904, 6.674, 13.136], [9.246, 0.102, 13.919], [6.244, 10.172, 16.001], [6.504, 3.855, 19.179], [5.457, 5.675, 19.403], [9.151, 2.794, 18.302], [8.984, 5.998, 15.163], [4.32, 3.883, 14.444], [8.947, 8.411, 14.402], [2.278, 4.023, 13.46], [6.123, 1.494, 15.34], [8.236, 4.58, 13.878], [6.242, 9.483, 13.216], [2.155, 8.968, 14.194], [4.31, 9.498, 15.863], [3.605, 7.502, 15.168], [5.13, 0.884, 13.448], [2.381, 2.507, 11.877], [3.593, 5.301, 15.772], [2.32, 0.328, 15.403], [9.02, 1.717, 12.394], [3.761, 5.493, 11.836]]}, "run_times": ["melt and quench of 2 cells with the learned potential PET-MAD, 64 runs (168 atoms): 3,122 to 6,261 s each on 4 vCPUs (AMD EPYC, Intel Xeon).", "r²SCAN relaxation, 127 runs (168 atoms): 114 to 1,164 s each on 16 vCPUs (AMD EPYC, Intel Xeon).", "HSE06 single point, 4 runs (168 atoms): 612 to 856 s each on 16 vCPUs (AMD EPYC, Intel Xeon)."]}